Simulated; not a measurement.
{"formula": "Ga7AlO12", "space_group": "P-1", "property": "band gap", "method": {"name": "HSE06, without phonons or spin–orbit coupling, but for the values that name the coupling", "program": "dft"}, "notes": ["Whether the gap is direct is left open, since the calculated cell is nearly 4 copies of a smaller one, whose bands it folds together."], "structure": {"cell": {"a": 7.48, "b": 7.593, "c": 8.363, "alpha": 72.73, "beta": 75.3, "gamma": 67.4}, "sites": [["Ga", "2i", 0.0273, 0.291, 0.2881], ["Ga", "2i", 0.0935, 0.0899, 0.7048], ["Ga", "2i", 0.1635, 0.6586, 0.0444], ["Ga", "2i", 0.2259, 0.4576, 0.4614], ["Ga", "2i", 0.2768, 0.0415, 0.0368], ["Ga", "2i", 0.3427, 0.8434, 0.4545], ["Ga", "2i", 0.4102, 0.4113, 0.7969], ["Al", "2i", 0.4709, 0.21, 0.2102], ["O", "2i", 0.0376, 0.3103, 0.5267], ["O", "2i", 0.0516, 0.276, 0.0557], ["O", "2i", 0.1235, 0.8831, 0.618], ["O", "2i", 0.1249, 0.8677, 0.1315], ["O", "2i", 0.197, 0.4721, 0.6954], ["O", "2i", 0.2207, 0.4358, 0.2195], ["O", "2i", 0.2924, 0.0622, 0.2753], ["O", "2i", 0.3099, 0.0189, 0.8047], ["O", "2i", 0.3752, 0.6338, 0.3697], ["O", "2i", 0.3802, 0.6229, 0.878], ["O", "2i", 0.4496, 0.2231, 0.4359], ["O", "2i", 0.4619, 0.1936, 0.9779]], "relaxed_in": "r²SCAN", "starting_structure": "an ordered model of a disordered alloy, made by putting other elements into a structure from the Materials Project or the Crystallography Open Database and relaxing it with the learned potential PET-OMat"}, "values": {"band_gap_eV": 4.38, "gap_type": null, "least_direct_gap_eV": null, "band_gap_with_spin_orbit_eV": 4.38}, "ground_state": {"method": "r²SCAN", "program": "dft", "energy_above_hull_meV_per_atom": 2, "band_gap_eV": 3.23, "magnetic_order": "none"}, "notes_on_the_results": {"notes": ["Spin–orbit coupling doesn't change the gap in r²SCAN on this structure, and so is taken not to change HSE06's."], "on_the_method": {"known_error": "In our tests on crystals other than halides to which it gave 4 to 6 eV, HSE06 missed 14 measured band gaps by 0.4 eV on average, nearly always too narrow, and 28 edges of absorption by as much, either way."}}, "run_times": {"this_property": ["HSE06 single point with band energies (40 atoms, 18 k-points, bands at 7 k-points): 61 s on 16 vCPUs (AMD EPYC).", "r²SCAN+SOC single point with band energies (40 atoms, 3×3×3 k-mesh, with a search for the band edges over many further k-points): 43 s on 16 vCPUs (AMD EPYC).", "Together these used 28 vCPU-minutes.", "Of these, the runs added for a study of the band edges with spin–orbit coupling (methods run: r²SCAN+SOC) used 11 vCPU-minutes.", "A calculation may also rest on runs that weren't added for it."]}}